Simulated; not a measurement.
{"formula": "K2MgZnF6", "space_group": "P4/mmm", "property": "Bader charges", "method": {"name": "r²SCAN, with Bader's analysis of the density", "program": "our DFT code", "known_error": "In our tests on over 100 crystals, our DFT code's and VASP's mean charges of an element differed by 0.01 e in the median, and by about 0.3 e at most, in perchlorates, where our DFT code's match a calculation with all the electrons."}, "notes": ["Sites are numbered by element in the order of the structure's list, and are given only where an element's atoms differ by 0.05 e or more.", "A Bader charge is not an oxidation state: in a salt it's usually smaller, and in an alloy it also counts how the atoms share the space.", "Our own script averages the atoms' charges, and gives any maximum of the density on a bond between two like atoms of a non-metal or metalloid to those atoms.", "The remaining notes are on the crystal's structure and ground state.", "The gap of a halide in r²SCAN is typically 25 to 35% too narrow, by our tests."], "structure": {"cell": {"a": 5.677, "c": 4.013}, "sites": [["K", "2e", 0, 0.5, 0.5], ["Mg", "1a", 0, 0, 0], ["Zn", "1c", 0.5, 0.5, 0], ["F", "1b", 0, 0, 0.5], ["F", "1d", 0.5, 0.5, 0.5], ["F", "4j", 0.2469, 0.2469, 0]], "relaxed_in": "r²SCAN", "starting_structure": "a calculated one, made by putting other elements into a structure from the Materials Project or the Crystallography Open Database and relaxing it with the learned potential PET-OMat"}, "values": {"mean_charges_e": {"K": 0.89, "Mg": 1.79, "Zn": 1.52, "F": -0.85}, "charges_of_unlike_sites_e": {"F1": -0.89, "F2": -0.8, "F3": -0.85}, "mean_basin_volumes_Å3": {"K": 17.2, "Mg": 4.4, "Zn": 8.3, "F": 13.7}}, "ground_state": {"method": "r²SCAN", "program": "our DFT code", "energy_above_hull_meV_per_atom": 1, "magnetic_order": "none"}, "run_times": {"this_property": ["Our DFT code, r²SCAN single point with Bader charges (10 atoms, 300 k-points): 8 s on 4 vCPUs (Intel Xeon)."]}}